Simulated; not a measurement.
{"formula": "Zn2Ge2As3P", "space_group": "C2", "property": "spontaneous polarisation and its reversal", "method": {"name": "r²SCAN, with a search for a non-polar structure from which the Berry phase could be followed, at 0 K", "program": "The DFT code, with our own scripts for that search", "known_error": "The error of these figures isn't known, since our tests against measurement counted no such run."}, "notes": ["Of six far references that were found, DFT was given only the one that a learned potential, PET-OMat, chose after relaxing each itself. No value here is the potential's.", "The search can miss a real ferroelectric, as in our tests it did NaNO₂, which reverses by turning its groups."], "caution": "Some of these results are doubtful; see the notes after them.", "structure": {"cell": {"a": 12.393, "b": 5.625, "c": 5.605, "beta": 116.63}, "sites": [["Zn", "4c", 0.1208, 0, 0.8612], ["Ge", "4c", 0.1236, 0.4862, 0.3786], ["As", "2a", 0, 0.7392, 0], ["As", "4c", 0.2499, 0.2404, 0.2488], ["P", "2b", 0, 0.2484, 0.5]], "relaxed_in": "r²SCAN", "starting_structure": "a calculated one from the Open Quantum Materials Database"}, "values": {"spontaneous_polarisation_μC_per_cm2": null, "switching_barrier_upper_bound_meV_per_atom": null, "polar_well_depth_upper_bound_meV_per_atom": null, "ideal_switching_field_upper_bound_MV_per_cm": null}, "ground_state": {"method": "r²SCAN", "program": "dft", "energy_above_hull_meV_per_atom": 3, "magnetic_order": "none"}, "notes_on_the_results": {"notes": ["This run failed a check, so its figures are only in these notes, as calculated, and aren't given as values. The non-polar structure that was found is so distant that, without a firm path to it, it says little of the polar well.", "No polarisation or barrier is given. The reference is a non-polar structure halfway to the reversed crystal, but it has no gap, or one under 0.15 eV, in r²SCAN (whose gaps are usually too narrow). Each atom is taken straight to a nearby place of its kind in the reversed copy, so routes on which a group turns far, and most on which layers slide, aren't tried.", "Relaxed with its symmetry held, the reference has space group Immm, and came out 591 meV per atom above the crystal.", "With its own axes and origin, it has a = 4.217 Å, b = 5.353 Å and c = 13.419 Å, with Zn at 4i (0, 0, 0.4012), Ge at 4i (0, 0, 0.1388), As at 2b (0, 0.5, 0.5), As at 4j (0.5, 0, 0.2987) and P at 2d (0.5, 0, 0.5).", "The reference lies so high that it says little of how firmly the crystal is polar, and no depth is given for the polar well.", "The search found only far references, which take a large shear, or a shift of over 1.2 Å for some atom or 0.56 Å as a root mean square. A real crystal may well not switch by so long a route.", "The remaining notes are on the crystal's structure and ground state.", "At its size, the gap in r²SCAN is typically 20 to 40% too narrow, by our tests, and can be under half the real one."]}, "run_times": {"this_property": ["The learned potential PET-OMat, screening of polarisation-switching paths (8 atoms, 6 paths): 20 s on 4 vCPUs (Intel Xeon).", "r²SCAN relaxation (8 atoms, 120 k-points, 18 steps): 36 s on 4 vCPUs (AMD EPYC).", "r²SCAN relaxation, 2 runs (8 atoms): 8 s (240 k-points, 8 steps) and 15 s (576 k-points, 6 steps) on 16 vCPUs (AMD EPYC).", "Together these used 9.9 vCPU-minutes."]}}